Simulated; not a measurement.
{"series": "the passivants of one O vacancy (at O98, a vacancy of O) in a stack of orthorhombic Hf₀.₅Zr₀.₅O₂(100) on amorphous SiO₂, by the passivant", "what_changes": "the passivant", "about": "These values are gathered from the members' own records, and the series may have further members that aren't given here. A pair of members is compared in the methods that have both. The methods disagree on it if two put it in opposite orders, each by more than any stated margin, and it's otherwise too close to tell if one is within that margin. Signs are counted likewise. A percentage is null where the mean size is within the margin. Agreement between methods doesn't show that they're right.", "quantities": [{"quantity": "the binding energy against the free atoms or radicals, in eV, with the Fermi level at mid-gap in orthorhombic Hf₀.₅Zr₀.₅O₂", "methods_and_checks": ["Plane-wave PAW DFT, with waves that fade out about a cutoff of 510 eV and end at 561, the one k-point (¼, ¼, ¼) and 0.01 eV of Gaussian smearing. The meta-GGA r²SCAN and the screened hybrid HSE06 each relaxed all the atoms, at a fixed lattice. The learned potential PET-MAD proposed the forms. Each defect is in its lowest held charge, and a group such as OH is whole unless a note says otherwise. A layer's band edges are calculated apart, in the same functional on a k-mesh, and lined up by the potential at its inner atoms. They are the bulk material's, and lack a thin layer's confinement, though a monolayer's are those of the lone sheet. A crystal's have r²SCAN's shift from spin–orbit coupling, which nothing else has, and a glass's lie in the tails of its bands. Against 10 measured activation energies of H₂'s reaction with dangling bonds and of the H's loss, with zero-point terms, HSE06 was 0.35 eV off on average (16% of their size). That missed our marks, but beat predicting no change between like cases. The others' mean misses were: HISS 0.36 eV (17%), r²SCAN 0.39 eV (18%). At the Si and Ge of a channel, its barriers counted from H₂ in the gas were on average 0.33 eV too low (21%), and its energies to free an H atom 0.48 eV too high (18%). Some of the measured barriers count from H₂ dissolved in the oxide, which could move that first error by 0.1 eV (6%) either way. Those are all in Si, SiGe, SiC or SiO₂, and no other material's, passivant's or step's energy was checked. r²SCAN's anharmonic X–H stretches were on average 2.6% from 12 measured ones, some of them on free surfaces. That failed our check, as it did no better between like cases than predicting no change. Against 10 measured levels of dangling bonds at Si and SiC under SiO₂, HSE06 was 0.58 eV off on average (28% of the gap). That failed our check, as it did no better between like cases than predicting no change. On Si its +1/0 levels were on average 0.31 eV too low (28%), and its 0/−1 levels 0.13 eV too high (12%). On SiC those of a C adatom over a second-layer C, which may not be the measured centre, were 2.01 eV too high (62%). Against 46 measured levels of main-group defects in bulk crystals, placed in the middle of such stacks' channels, HSE06 gave a value for 43, and was 0.13 eV off on average (7% of the gap). That missed our marks, but beat predicting no change between like cases. Against 24 measured levels of transition metals placed likewise, HSE06 was 0.18 eV off on average (13% of the gap). That passed our check. Against 9 measured levels in insulators, which are less surely assigned, HSE06 gave a value for 7, and was 0.54 eV off on average (8% of the insulator's calculated gap), mostly too low. That missed our marks, but beat predicting no change between like cases. Against 36 measured valence offsets at insulators, HSE06 was 0.73 eV off on average (36% of their size), mostly too low. That missed our marks, but beat predicting no change between like cases. HSE06's isotropic hyperfine couplings were a median of 22% from 9 measured ones. That missed our marks, but beat predicting no change between like cases."], "members": [{"member": "2 H", "note": "At mid-gap HSE06 has the charge +2 when bare, and +4 with the passivant. In HSE06's charge +4 the passivant has left the vacancy's neighbours, and bonds only to O199 and O83. That charge's energies and levels are those of the open vacancy with the passivant beside it. In HSE06's charge +3 the passivant has left the vacancy's neighbours, and bonds only to O199 and O83. That charge's energies and levels are those of the open vacancy with the passivant beside it. Bare: In r²SCAN charge +2 lies 1.63 eV lower, by its relaxation alone, once the defect has moved to a site nearby, which isn't counted here. With the passivant: In r²SCAN charge +4 lies 1.75 eV lower, by its relaxation alone, once the defect has moved to a site nearby, which isn't counted here.", "HSE06": 4.55, "HISS": 4.81, "r²SCAN": 4.52}, {"member": "F", "note": "At mid-gap HSE06 has the charge +2 when bare, and +1 with the passivant. Bare: In r²SCAN charge +2 lies 1.63 eV lower, by its relaxation alone, once the defect has moved to a site nearby, which isn't counted here.", "HSE06": 5.52, "HISS": 5.52, "r²SCAN": 6.05}, {"member": "H", "note": "At mid-gap HSE06 has the charge +2 when bare, and +3 with the passivant. In HSE06's charge +3 the passivant has left the vacancy's neighbours, and bonds only to O243. That charge's energies and levels are those of the open vacancy with the passivant beside it. In HSE06's charge +2 the passivant has left the vacancy's neighbours, and bonds only to O243. That charge's energies and levels are those of the open vacancy with the passivant beside it. Bare: In r²SCAN charge +2 lies 1.63 eV lower, by its relaxation alone, once the defect has moved to a site nearby, which isn't counted here. With the passivant: In r²SCAN charge +3 lies 0.89 eV lower, by its relaxation alone, once the defect has moved to a site nearby, which isn't counted here. With the passivant: In r²SCAN charge +2 lies 0.64 eV lower, by its relaxation alone, once the defect has moved to a site nearby, which isn't counted here. With the passivant: In HSE06 these atoms have left their sites in the clean stack, by up to 1.7 Å: in charge −1, H262. The energies and levels of such a charge include that rearrangement.", "HSE06": 2.55, "HISS": 2.74, "r²SCAN": 2.62}], "agreement": {"margin": 0.05, "all methods": {"on_each_member's_sign": {"agree": 3, "disagree": 0}, "on_each_pair's_order": {"agree": 3, "disagree": 0}}, "HISS against HSE06": {"on_each_member's_sign": {"agree": 3, "disagree": 0}, "on_each_pair's_order": {"agree": 3, "disagree": 0}, "mean_difference": 0.15, "mean_absolute_difference_as_percent_of_the_mean_size": 3.6, "mean_absolute_difference_in_changes_between_members_as_percent_of_their_mean_size": 8.8}, "r²SCAN against HSE06": {"on_each_member's_sign": {"agree": 3, "disagree": 0}, "on_each_pair's_order": {"agree": 3, "disagree": 0}, "mean_difference": 0.19, "mean_absolute_difference_as_percent_of_the_mean_size": 5.0, "mean_absolute_difference_in_changes_between_members_as_percent_of_their_mean_size": 18.9}}}, {"quantity": "the energy that passivation takes up, in eV, with atoms exchanged with their elements and the Fermi level at mid-gap in orthorhombic Hf₀.₅Zr₀.₅O₂", "methods_and_checks": ["Plane-wave PAW DFT, with waves that fade out about a cutoff of 510 eV and end at 561, the one k-point (¼, ¼, ¼) and 0.01 eV of Gaussian smearing. The meta-GGA r²SCAN and the screened hybrid HSE06 each relaxed all the atoms, at a fixed lattice. The learned potential PET-MAD proposed the forms. Each defect is in its lowest held charge, and a group such as OH is whole unless a note says otherwise. A layer's band edges are calculated apart, in the same functional on a k-mesh, and lined up by the potential at its inner atoms. They are the bulk material's, and lack a thin layer's confinement, though a monolayer's are those of the lone sheet. A crystal's have r²SCAN's shift from spin–orbit coupling, which nothing else has, and a glass's lie in the tails of its bands. Against 10 measured activation energies of H₂'s reaction with dangling bonds and of the H's loss, with zero-point terms, HSE06 was 0.35 eV off on average (16% of their size). That missed our marks, but beat predicting no change between like cases. The others' mean misses were: HISS 0.36 eV (17%), r²SCAN 0.39 eV (18%). At the Si and Ge of a channel, its barriers counted from H₂ in the gas were on average 0.33 eV too low (21%), and its energies to free an H atom 0.48 eV too high (18%). Some of the measured barriers count from H₂ dissolved in the oxide, which could move that first error by 0.1 eV (6%) either way. Those are all in Si, SiGe, SiC or SiO₂, and no other material's, passivant's or step's energy was checked. r²SCAN's anharmonic X–H stretches were on average 2.6% from 12 measured ones, some of them on free surfaces. That failed our check, as it did no better between like cases than predicting no change. Against 10 measured levels of dangling bonds at Si and SiC under SiO₂, HSE06 was 0.58 eV off on average (28% of the gap). That failed our check, as it did no better between like cases than predicting no change. On Si its +1/0 levels were on average 0.31 eV too low (28%), and its 0/−1 levels 0.13 eV too high (12%). On SiC those of a C adatom over a second-layer C, which may not be the measured centre, were 2.01 eV too high (62%). Against 46 measured levels of main-group defects in bulk crystals, placed in the middle of such stacks' channels, HSE06 gave a value for 43, and was 0.13 eV off on average (7% of the gap). That missed our marks, but beat predicting no change between like cases. Against 24 measured levels of transition metals placed likewise, HSE06 was 0.18 eV off on average (13% of the gap). That passed our check. Against 9 measured levels in insulators, which are less surely assigned, HSE06 gave a value for 7, and was 0.54 eV off on average (8% of the insulator's calculated gap), mostly too low. That missed our marks, but beat predicting no change between like cases. Against 36 measured valence offsets at insulators, HSE06 was 0.73 eV off on average (36% of their size), mostly too low. That missed our marks, but beat predicting no change between like cases. HSE06's isotropic hyperfine couplings were a median of 22% from 9 measured ones. That missed our marks, but beat predicting no change between like cases."], "members": [{"member": "2 H", "note": "At mid-gap HSE06 has the charge +2 when bare, and +4 with the passivant. In HSE06's charge +4 the passivant has left the vacancy's neighbours, and bonds only to O199 and O83. That charge's energies and levels are those of the open vacancy with the passivant beside it. In HSE06's charge +3 the passivant has left the vacancy's neighbours, and bonds only to O199 and O83. That charge's energies and levels are those of the open vacancy with the passivant beside it. Bare: In r²SCAN charge +2 lies 1.63 eV lower, by its relaxation alone, once the defect has moved to a site nearby, which isn't counted here. With the passivant: In r²SCAN charge +4 lies 1.75 eV lower, by its relaxation alone, once the defect has moved to a site nearby, which isn't counted here.", "HSE06": -0.02, "r²SCAN": 0.14}, {"member": "F", "note": "At mid-gap HSE06 has the charge +2 when bare, and +1 with the passivant. Bare: In r²SCAN charge +2 lies 1.63 eV lower, by its relaxation alone, once the defect has moved to a site nearby, which isn't counted here.", "HSE06": -4.75, "HISS": -4.87, "r²SCAN": -5.19}, {"member": "H", "note": "At mid-gap HSE06 has the charge +2 when bare, and +3 with the passivant. In HSE06's charge +3 the passivant has left the vacancy's neighbours, and bonds only to O243. That charge's energies and levels are those of the open vacancy with the passivant beside it. In HSE06's charge +2 the passivant has left the vacancy's neighbours, and bonds only to O243. That charge's energies and levels are those of the open vacancy with the passivant beside it. Bare: In r²SCAN charge +2 lies 1.63 eV lower, by its relaxation alone, once the defect has moved to a site nearby, which isn't counted here. With the passivant: In r²SCAN charge +3 lies 0.89 eV lower, by its relaxation alone, once the defect has moved to a site nearby, which isn't counted here. With the passivant: In r²SCAN charge +2 lies 0.64 eV lower, by its relaxation alone, once the defect has moved to a site nearby, which isn't counted here. With the passivant: In HSE06 these atoms have left their sites in the clean stack, by up to 1.7 Å: in charge −1, H262. The energies and levels of such a charge include that rearrangement.", "HSE06": -0.29, "HISS": -0.47, "r²SCAN": -0.29}]}, {"quantity": "the level +3/+2 with the passivant, in eV over the valence edge of orthorhombic Hf₀.₅Zr₀.₅O₂", "methods_and_checks": ["Plane-wave PAW DFT, with waves that fade out about a cutoff of 510 eV and end at 561, the one k-point (¼, ¼, ¼) and 0.01 eV of Gaussian smearing. The meta-GGA r²SCAN and the screened hybrid HSE06 each relaxed all the atoms, at a fixed lattice. The learned potential PET-MAD proposed the forms. Each defect is in its lowest held charge, and a group such as OH is whole unless a note says otherwise. A layer's band edges are calculated apart, in the same functional on a k-mesh, and lined up by the potential at its inner atoms. They are the bulk material's, and lack a thin layer's confinement, though a monolayer's are those of the lone sheet. A crystal's have r²SCAN's shift from spin–orbit coupling, which nothing else has, and a glass's lie in the tails of its bands. Against 10 measured activation energies of H₂'s reaction with dangling bonds and of the H's loss, with zero-point terms, HSE06 was 0.35 eV off on average (16% of their size). That missed our marks, but beat predicting no change between like cases. The others' mean misses were: HISS 0.36 eV (17%), r²SCAN 0.39 eV (18%). At the Si and Ge of a channel, its barriers counted from H₂ in the gas were on average 0.33 eV too low (21%), and its energies to free an H atom 0.48 eV too high (18%). Some of the measured barriers count from H₂ dissolved in the oxide, which could move that first error by 0.1 eV (6%) either way. Those are all in Si, SiGe, SiC or SiO₂, and no other material's, passivant's or step's energy was checked. r²SCAN's anharmonic X–H stretches were on average 2.6% from 12 measured ones, some of them on free surfaces. That failed our check, as it did no better between like cases than predicting no change. Against 10 measured levels of dangling bonds at Si and SiC under SiO₂, HSE06 was 0.58 eV off on average (28% of the gap). That failed our check, as it did no better between like cases than predicting no change. On Si its +1/0 levels were on average 0.31 eV too low (28%), and its 0/−1 levels 0.13 eV too high (12%). On SiC those of a C adatom over a second-layer C, which may not be the measured centre, were 2.01 eV too high (62%). Against 46 measured levels of main-group defects in bulk crystals, placed in the middle of such stacks' channels, HSE06 gave a value for 43, and was 0.13 eV off on average (7% of the gap). That missed our marks, but beat predicting no change between like cases. Against 24 measured levels of transition metals placed likewise, HSE06 was 0.18 eV off on average (13% of the gap). That passed our check. Against 9 measured levels in insulators, which are less surely assigned, HSE06 gave a value for 7, and was 0.54 eV off on average (8% of the insulator's calculated gap), mostly too low. That missed our marks, but beat predicting no change between like cases. Against 36 measured valence offsets at insulators, HSE06 was 0.73 eV off on average (36% of their size), mostly too low. That missed our marks, but beat predicting no change between like cases. HSE06's isotropic hyperfine couplings were a median of 22% from 9 measured ones. That missed our marks, but beat predicting no change between like cases."], "members": [{"member": "2 H", "note": "In HSE06 these two charges are never the lowest together. In HSE06's charge +4 the passivant has left the vacancy's neighbours, and bonds only to O199 and O83. That charge's energies and levels are those of the open vacancy with the passivant beside it. In HSE06's charge +3 the passivant has left the vacancy's neighbours, and bonds only to O199 and O83. That charge's energies and levels are those of the open vacancy with the passivant beside it. Bare: In r²SCAN charge +2 lies 1.63 eV lower, by its relaxation alone, once the defect has moved to a site nearby, which isn't counted here. With the passivant: In r²SCAN charge +4 lies 1.75 eV lower, by its relaxation alone, once the defect has moved to a site nearby, which isn't counted here.", "HSE06": 2.23, "HISS": 2.78, "TASK": 1.26, "r²SCAN": 1.36}, {"member": "H", "note": "In HSE06 these two charges are never the lowest together. In HSE06's charge +3 the passivant has left the vacancy's neighbours, and bonds only to O243. That charge's energies and levels are those of the open vacancy with the passivant beside it. In HSE06's charge +2 the passivant has left the vacancy's neighbours, and bonds only to O243. That charge's energies and levels are those of the open vacancy with the passivant beside it. Bare: In r²SCAN charge +2 lies 1.63 eV lower, by its relaxation alone, once the defect has moved to a site nearby, which isn't counted here. With the passivant: In r²SCAN charge +3 lies 0.89 eV lower, by its relaxation alone, once the defect has moved to a site nearby, which isn't counted here. With the passivant: In r²SCAN charge +2 lies 0.64 eV lower, by its relaxation alone, once the defect has moved to a site nearby, which isn't counted here. With the passivant: In HSE06 these atoms have left their sites in the clean stack, by up to 1.7 Å: in charge −1, H262. The energies and levels of such a charge include that rearrangement.", "HSE06": 3.86, "HISS": 4.48, "TASK": 3.52, "r²SCAN": 3.08}], "agreement": {"margin": 0.05, "HISS against HSE06": {"on_each_member's_sign": {"agree": 2, "disagree": 0}, "on_each_pair's_order": {"agree": 1, "disagree": 0}, "mean_difference": 0.585, "mean_absolute_difference_as_percent_of_the_mean_size": 19.2, "mean_absolute_difference_in_changes_between_members_as_percent_of_their_mean_size": 4.3}, "TASK against HSE06": {"on_each_member's_sign": {"agree": 2, "disagree": 0}, "on_each_pair's_order": {"agree": 1, "disagree": 0}, "mean_difference": -0.655, "mean_absolute_difference_as_percent_of_the_mean_size": 21.5, "mean_absolute_difference_in_changes_between_members_as_percent_of_their_mean_size": 38.7}, "r²SCAN against HSE06": {"on_each_member's_sign": {"agree": 2, "disagree": 0}, "on_each_pair's_order": {"agree": 1, "disagree": 0}, "mean_difference": -0.825, "mean_absolute_difference_as_percent_of_the_mean_size": 27.1, "mean_absolute_difference_in_changes_between_members_as_percent_of_their_mean_size": 5.5}}}, {"quantity": "the level +2/+1 with the passivant, in eV over the valence edge of orthorhombic Hf₀.₅Zr₀.₅O₂", "methods_and_checks": ["Plane-wave PAW DFT, with waves that fade out about a cutoff of 510 eV and end at 561, the one k-point (¼, ¼, ¼) and 0.01 eV of Gaussian smearing. The meta-GGA r²SCAN and the screened hybrid HSE06 each relaxed all the atoms, at a fixed lattice. The learned potential PET-MAD proposed the forms. Each defect is in its lowest held charge, and a group such as OH is whole unless a note says otherwise. A layer's band edges are calculated apart, in the same functional on a k-mesh, and lined up by the potential at its inner atoms. They are the bulk material's, and lack a thin layer's confinement, though a monolayer's are those of the lone sheet. A crystal's have r²SCAN's shift from spin–orbit coupling, which nothing else has, and a glass's lie in the tails of its bands. Against 10 measured activation energies of H₂'s reaction with dangling bonds and of the H's loss, with zero-point terms, HSE06 was 0.35 eV off on average (16% of their size). That missed our marks, but beat predicting no change between like cases. The others' mean misses were: HISS 0.36 eV (17%), r²SCAN 0.39 eV (18%). At the Si and Ge of a channel, its barriers counted from H₂ in the gas were on average 0.33 eV too low (21%), and its energies to free an H atom 0.48 eV too high (18%). Some of the measured barriers count from H₂ dissolved in the oxide, which could move that first error by 0.1 eV (6%) either way. Those are all in Si, SiGe, SiC or SiO₂, and no other material's, passivant's or step's energy was checked. r²SCAN's anharmonic X–H stretches were on average 2.6% from 12 measured ones, some of them on free surfaces. That failed our check, as it did no better between like cases than predicting no change. Against 10 measured levels of dangling bonds at Si and SiC under SiO₂, HSE06 was 0.58 eV off on average (28% of the gap). That failed our check, as it did no better between like cases than predicting no change. On Si its +1/0 levels were on average 0.31 eV too low (28%), and its 0/−1 levels 0.13 eV too high (12%). On SiC those of a C adatom over a second-layer C, which may not be the measured centre, were 2.01 eV too high (62%). Against 46 measured levels of main-group defects in bulk crystals, placed in the middle of such stacks' channels, HSE06 gave a value for 43, and was 0.13 eV off on average (7% of the gap). That missed our marks, but beat predicting no change between like cases. Against 24 measured levels of transition metals placed likewise, HSE06 was 0.18 eV off on average (13% of the gap). That passed our check. Against 9 measured levels in insulators, which are less surely assigned, HSE06 gave a value for 7, and was 0.54 eV off on average (8% of the insulator's calculated gap), mostly too low. That missed our marks, but beat predicting no change between like cases. Against 36 measured valence offsets at insulators, HSE06 was 0.73 eV off on average (36% of their size), mostly too low. That missed our marks, but beat predicting no change between like cases. HSE06's isotropic hyperfine couplings were a median of 22% from 9 measured ones. That missed our marks, but beat predicting no change between like cases."], "members": [{"member": "2 H", "note": "In HSE06 these two charges are never the lowest together. In HSE06's charge +4 the passivant has left the vacancy's neighbours, and bonds only to O199 and O83. That charge's energies and levels are those of the open vacancy with the passivant beside it. In HSE06's charge +3 the passivant has left the vacancy's neighbours, and bonds only to O199 and O83. That charge's energies and levels are those of the open vacancy with the passivant beside it. Bare: In r²SCAN charge +2 lies 1.63 eV lower, by its relaxation alone, once the defect has moved to a site nearby, which isn't counted here. With the passivant: In r²SCAN charge +4 lies 1.75 eV lower, by its relaxation alone, once the defect has moved to a site nearby, which isn't counted here.", "HSE06": 4.8, "HISS": 5.43, "TASK": 4.51, "r²SCAN": 3.98}, {"member": "H", "note": "In HSE06 these two charges are never the lowest together. In HSE06's charge +3 the passivant has left the vacancy's neighbours, and bonds only to O243. That charge's energies and levels are those of the open vacancy with the passivant beside it. In HSE06's charge +2 the passivant has left the vacancy's neighbours, and bonds only to O243. That charge's energies and levels are those of the open vacancy with the passivant beside it. Bare: In r²SCAN charge +2 lies 1.63 eV lower, by its relaxation alone, once the defect has moved to a site nearby, which isn't counted here. With the passivant: In r²SCAN charge +3 lies 0.89 eV lower, by its relaxation alone, once the defect has moved to a site nearby, which isn't counted here. With the passivant: In r²SCAN charge +2 lies 0.64 eV lower, by its relaxation alone, once the defect has moved to a site nearby, which isn't counted here. With the passivant: In HSE06 these atoms have left their sites in the clean stack, by up to 1.7 Å: in charge −1, H262. The energies and levels of such a charge include that rearrangement.", "HSE06": 1.94, "HISS": 2.52, "TASK": 0.97, "r²SCAN": 1.08}], "agreement": {"margin": 0.05, "HISS against HSE06": {"on_each_member's_sign": {"agree": 2, "disagree": 0}, "on_each_pair's_order": {"agree": 1, "disagree": 0}, "mean_difference": 0.605, "mean_absolute_difference_as_percent_of_the_mean_size": 18.0, "mean_absolute_difference_in_changes_between_members_as_percent_of_their_mean_size": 1.7}, "TASK against HSE06": {"on_each_member's_sign": {"agree": 2, "disagree": 0}, "on_each_pair's_order": {"agree": 1, "disagree": 0}, "mean_difference": -0.63, "mean_absolute_difference_as_percent_of_the_mean_size": 18.7, "mean_absolute_difference_in_changes_between_members_as_percent_of_their_mean_size": 23.8}, "r²SCAN against HSE06": {"on_each_member's_sign": {"agree": 2, "disagree": 0}, "on_each_pair's_order": {"agree": 1, "disagree": 0}, "mean_difference": -0.84, "mean_absolute_difference_as_percent_of_the_mean_size": 24.9, "mean_absolute_difference_in_changes_between_members_as_percent_of_their_mean_size": 1.4}}}, {"quantity": "the level +1/0 with the passivant, in eV over the valence edge of orthorhombic Hf₀.₅Zr₀.₅O₂", "methods_and_checks": ["Plane-wave PAW DFT, with waves that fade out about a cutoff of 510 eV and end at 561, the one k-point (¼, ¼, ¼) and 0.01 eV of Gaussian smearing. The meta-GGA r²SCAN and the screened hybrid HSE06 each relaxed all the atoms, at a fixed lattice. The learned potential PET-MAD proposed the forms. Each defect is in its lowest held charge, and a group such as OH is whole unless a note says otherwise. A layer's band edges are calculated apart, in the same functional on a k-mesh, and lined up by the potential at its inner atoms. They are the bulk material's, and lack a thin layer's confinement, though a monolayer's are those of the lone sheet. A crystal's have r²SCAN's shift from spin–orbit coupling, which nothing else has, and a glass's lie in the tails of its bands. Against 10 measured activation energies of H₂'s reaction with dangling bonds and of the H's loss, with zero-point terms, HSE06 was 0.35 eV off on average (16% of their size). That missed our marks, but beat predicting no change between like cases. The others' mean misses were: HISS 0.36 eV (17%), r²SCAN 0.39 eV (18%). At the Si and Ge of a channel, its barriers counted from H₂ in the gas were on average 0.33 eV too low (21%), and its energies to free an H atom 0.48 eV too high (18%). Some of the measured barriers count from H₂ dissolved in the oxide, which could move that first error by 0.1 eV (6%) either way. Those are all in Si, SiGe, SiC or SiO₂, and no other material's, passivant's or step's energy was checked. r²SCAN's anharmonic X–H stretches were on average 2.6% from 12 measured ones, some of them on free surfaces. That failed our check, as it did no better between like cases than predicting no change. Against 10 measured levels of dangling bonds at Si and SiC under SiO₂, HSE06 was 0.58 eV off on average (28% of the gap). That failed our check, as it did no better between like cases than predicting no change. On Si its +1/0 levels were on average 0.31 eV too low (28%), and its 0/−1 levels 0.13 eV too high (12%). On SiC those of a C adatom over a second-layer C, which may not be the measured centre, were 2.01 eV too high (62%). Against 46 measured levels of main-group defects in bulk crystals, placed in the middle of such stacks' channels, HSE06 gave a value for 43, and was 0.13 eV off on average (7% of the gap). That missed our marks, but beat predicting no change between like cases. Against 24 measured levels of transition metals placed likewise, HSE06 was 0.18 eV off on average (13% of the gap). That passed our check. Against 9 measured levels in insulators, which are less surely assigned, HSE06 gave a value for 7, and was 0.54 eV off on average (8% of the insulator's calculated gap), mostly too low. That missed our marks, but beat predicting no change between like cases. Against 36 measured valence offsets at insulators, HSE06 was 0.73 eV off on average (36% of their size), mostly too low. That missed our marks, but beat predicting no change between like cases. HSE06's isotropic hyperfine couplings were a median of 22% from 9 measured ones. That missed our marks, but beat predicting no change between like cases."], "members": [{"member": "2 H", "note": "In HSE06 these two charges are never the lowest together. In HSE06's charge +4 the passivant has left the vacancy's neighbours, and bonds only to O199 and O83. That charge's energies and levels are those of the open vacancy with the passivant beside it. In HSE06's charge +3 the passivant has left the vacancy's neighbours, and bonds only to O199 and O83. That charge's energies and levels are those of the open vacancy with the passivant beside it. Bare: In r²SCAN charge +2 lies 1.63 eV lower, by its relaxation alone, once the defect has moved to a site nearby, which isn't counted here. With the passivant: In r²SCAN charge +4 lies 1.75 eV lower, by its relaxation alone, once the defect has moved to a site nearby, which isn't counted here.", "HSE06": 2.36, "HISS": 2.96, "TASK": 1.47, "r²SCAN": 1.51}, {"member": "H", "note": "In HSE06's charge +3 the passivant has left the vacancy's neighbours, and bonds only to O243. That charge's energies and levels are those of the open vacancy with the passivant beside it. In HSE06's charge +2 the passivant has left the vacancy's neighbours, and bonds only to O243. That charge's energies and levels are those of the open vacancy with the passivant beside it. Bare: In r²SCAN charge +2 lies 1.63 eV lower, by its relaxation alone, once the defect has moved to a site nearby, which isn't counted here. With the passivant: In r²SCAN charge +3 lies 0.89 eV lower, by its relaxation alone, once the defect has moved to a site nearby, which isn't counted here. With the passivant: In r²SCAN charge +2 lies 0.64 eV lower, by its relaxation alone, once the defect has moved to a site nearby, which isn't counted here. With the passivant: In HSE06 these atoms have left their sites in the clean stack, by up to 1.7 Å: in charge −1, H262. The energies and levels of such a charge include that rearrangement.", "HSE06": 4.95, "HISS": 5.61, "TASK": 4.65, "r²SCAN": 4.13}], "agreement": {"margin": 0.05, "HISS against HSE06": {"on_each_member's_sign": {"agree": 2, "disagree": 0}, "on_each_pair's_order": {"agree": 1, "disagree": 0}, "mean_difference": 0.63, "mean_absolute_difference_as_percent_of_the_mean_size": 17.2, "mean_absolute_difference_in_changes_between_members_as_percent_of_their_mean_size": 2.3}, "TASK against HSE06": {"on_each_member's_sign": {"agree": 2, "disagree": 0}, "on_each_pair's_order": {"agree": 1, "disagree": 0}, "mean_difference": -0.595, "mean_absolute_difference_as_percent_of_the_mean_size": 16.3, "mean_absolute_difference_in_changes_between_members_as_percent_of_their_mean_size": 22.8}, "r²SCAN against HSE06": {"on_each_member's_sign": {"agree": 2, "disagree": 0}, "on_each_pair's_order": {"agree": 1, "disagree": 0}, "mean_difference": -0.835, "mean_absolute_difference_as_percent_of_the_mean_size": 22.8, "mean_absolute_difference_in_changes_between_members_as_percent_of_their_mean_size": 1.2}}}, {"quantity": "the level 0/−1 with the passivant, in eV over the valence edge of orthorhombic Hf₀.₅Zr₀.₅O₂", "methods_and_checks": ["Plane-wave PAW DFT, with waves that fade out about a cutoff of 510 eV and end at 561, the one k-point (¼, ¼, ¼) and 0.01 eV of Gaussian smearing. The meta-GGA r²SCAN and the screened hybrid HSE06 each relaxed all the atoms, at a fixed lattice. The learned potential PET-MAD proposed the forms. Each defect is in its lowest held charge, and a group such as OH is whole unless a note says otherwise. A layer's band edges are calculated apart, in the same functional on a k-mesh, and lined up by the potential at its inner atoms. They are the bulk material's, and lack a thin layer's confinement, though a monolayer's are those of the lone sheet. A crystal's have r²SCAN's shift from spin–orbit coupling, which nothing else has, and a glass's lie in the tails of its bands. Against 10 measured activation energies of H₂'s reaction with dangling bonds and of the H's loss, with zero-point terms, HSE06 was 0.35 eV off on average (16% of their size). That missed our marks, but beat predicting no change between like cases. The others' mean misses were: HISS 0.36 eV (17%), r²SCAN 0.39 eV (18%). At the Si and Ge of a channel, its barriers counted from H₂ in the gas were on average 0.33 eV too low (21%), and its energies to free an H atom 0.48 eV too high (18%). Some of the measured barriers count from H₂ dissolved in the oxide, which could move that first error by 0.1 eV (6%) either way. Those are all in Si, SiGe, SiC or SiO₂, and no other material's, passivant's or step's energy was checked. r²SCAN's anharmonic X–H stretches were on average 2.6% from 12 measured ones, some of them on free surfaces. That failed our check, as it did no better between like cases than predicting no change. Against 10 measured levels of dangling bonds at Si and SiC under SiO₂, HSE06 was 0.58 eV off on average (28% of the gap). That failed our check, as it did no better between like cases than predicting no change. On Si its +1/0 levels were on average 0.31 eV too low (28%), and its 0/−1 levels 0.13 eV too high (12%). On SiC those of a C adatom over a second-layer C, which may not be the measured centre, were 2.01 eV too high (62%). Against 46 measured levels of main-group defects in bulk crystals, placed in the middle of such stacks' channels, HSE06 gave a value for 43, and was 0.13 eV off on average (7% of the gap). That missed our marks, but beat predicting no change between like cases. Against 24 measured levels of transition metals placed likewise, HSE06 was 0.18 eV off on average (13% of the gap). That passed our check. Against 9 measured levels in insulators, which are less surely assigned, HSE06 gave a value for 7, and was 0.54 eV off on average (8% of the insulator's calculated gap), mostly too low. That missed our marks, but beat predicting no change between like cases. Against 36 measured valence offsets at insulators, HSE06 was 0.73 eV off on average (36% of their size), mostly too low. That missed our marks, but beat predicting no change between like cases. HSE06's isotropic hyperfine couplings were a median of 22% from 9 measured ones. That missed our marks, but beat predicting no change between like cases."], "members": [{"member": "2 H", "note": "In HSE06's charge +4 the passivant has left the vacancy's neighbours, and bonds only to O199 and O83. That charge's energies and levels are those of the open vacancy with the passivant beside it. In HSE06's charge +3 the passivant has left the vacancy's neighbours, and bonds only to O199 and O83. That charge's energies and levels are those of the open vacancy with the passivant beside it. Bare: In r²SCAN charge +2 lies 1.63 eV lower, by its relaxation alone, once the defect has moved to a site nearby, which isn't counted here. With the passivant: In r²SCAN charge +4 lies 1.75 eV lower, by its relaxation alone, once the defect has moved to a site nearby, which isn't counted here.", "HSE06": 5.12, "HISS": 5.79, "TASK": 4.8, "r²SCAN": 4.31}, {"member": "H", "note": "In HSE06's charge +3 the passivant has left the vacancy's neighbours, and bonds only to O243. That charge's energies and levels are those of the open vacancy with the passivant beside it. In HSE06's charge +2 the passivant has left the vacancy's neighbours, and bonds only to O243. That charge's energies and levels are those of the open vacancy with the passivant beside it. Bare: In r²SCAN charge +2 lies 1.63 eV lower, by its relaxation alone, once the defect has moved to a site nearby, which isn't counted here. With the passivant: In r²SCAN charge +3 lies 0.89 eV lower, by its relaxation alone, once the defect has moved to a site nearby, which isn't counted here. With the passivant: In r²SCAN charge +2 lies 0.64 eV lower, by its relaxation alone, once the defect has moved to a site nearby, which isn't counted here. With the passivant: In HSE06 these atoms have left their sites in the clean stack, by up to 1.7 Å: in charge −1, H262. The energies and levels of such a charge include that rearrangement.", "HSE06": 5.05, "HISS": 5.94, "TASK": 4.57, "r²SCAN": 4.3}], "agreement": {"margin": 0.05, "HISS against HSE06": {"on_each_member's_sign": {"agree": 2, "disagree": 0}, "on_each_pair's_order": {"agree": 0, "disagree": 1}, "mean_difference": 0.78, "mean_absolute_difference_as_percent_of_the_mean_size": 15.3, "mean_absolute_difference_in_changes_between_members_as_percent_of_their_mean_size": 314.3}, "TASK against HSE06": {"on_each_member's_sign": {"agree": 2, "disagree": 0}, "on_each_pair's_order": {"agree": 1, "disagree": 0}, "mean_difference": -0.4, "mean_absolute_difference_as_percent_of_the_mean_size": 7.9, "mean_absolute_difference_in_changes_between_members_as_percent_of_their_mean_size": 228.6}, "r²SCAN against HSE06": {"on_each_member's_sign": {"agree": 2, "disagree": 0}, "on_each_pair's_order": {"agree": 0, "disagree": 0, "too_close_to_tell": 1}, "mean_difference": -0.78, "mean_absolute_difference_as_percent_of_the_mean_size": 15.3, "mean_absolute_difference_in_changes_between_members_as_percent_of_their_mean_size": 85.7}}}]}